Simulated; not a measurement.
{"formula": "Nb5Si3", "space_group": "P6_3/mcm", "property": "surface energy and work function", "of": {"face": "(0 0 0 1)", "terminations": ["Nb3Si3, with 2 Nb at 1.31 Å beneath it as cut", "2 Nb, with Nb3Si3 at 1.31 Å beneath it as cut"]}, "method": {"name": "r²SCAN on a slab", "program": "dft", "known_error": "In our r²SCAN tests, work functions were 0.2 eV too low on average and up to 0.7 (37 faces of 16 crystals), and five elements' mean surface energies within 21% of measurement; compounds' are untested."}, "notes": ["The surface stress is rough: in our test on one face of a metal, it went from 0.8 to 1.9 N/m with the mesh and the thickness.", "The cut breaks 28.3 Nb–Nb (2.62 to 3.24 Å) and 24.3 Nb–Si (2.67 to 2.84 Å) bonds per nm², for the two new faces together.", "The slab's two sides differ, so its energy and stress are their means, and any pair of numbers is in the order of the terminations.", "The slab is bare and stoichiometric. A learned potential (PET-OMat) chose its cut and starting positions, from which r²SCAN relaxed it, with its middle held. A reconstruction may have been missed, and no other thickness was tried.", "The remaining notes are on the crystal's structure and ground state.", "A real form can lie above another if it is made at high pressure or temperature. DFT can also misrank two forms, as r²SCAN puts rutile above anatase, and hcp Co above bcc."], "values": {"mean_surface_energy_J_per_m2": 2.07, "work_function_eV": [4.49, 3.26], "mean_tensile_surface_stress_averaged_over_directions_N_per_m": 1.6, "outer_atoms_move_out_from_slab_middle_A": [{"Nb": -0.29, "Si": -0.06}, {"Nb": -0.07}]}, "structure": {"cell": {"a": 7.557, "c": 5.25}, "sites": [["Nb", "4d", "1/3", "2/3", 0], ["Nb", "6g", 0.2506, 0, 0.25], ["Si", "6g", 0.607, 0, 0.25]], "relaxed_in": "r²SCAN", "starting_structure": "a calculated one from the Materials Project", "slab": {"atoms": 32, "thickness_A": 10.5, "surface_cell": {"a": 7.56, "b": 7.56, "gamma": 120.0}}}, "ground_state": {"method": "r²SCAN", "program": "dft", "energy_above_hull_meV_per_atom": 107, "magnetic_order": "none"}, "notes_on_the_results": {"notes": ["Another cut of this face gives 2.03 J/m².", "The remaining notes are on the crystal's structure and ground state.", "The crystal lies 107 meV per atom above another structure of this formula, a measured one (COD 1528784) in space group I4/mcm."]}, "run_times": {"this_property": ["The learned potential PET-OMat, first guess at the structure, which DFT may not use (16 atoms): 8 s on 4 vCPUs (Intel Xeon).", "The learned potential PET-OMat, screening and relaxations of candidate slabs, 4 runs (at most 112 atoms): from 49 s (1 face) to 2.9 min (11 faces) on 16 vCPUs (Intel Xeon), summing to 5.9 min.", "r²SCAN relaxation in a fixed cell, 3 runs (cell with vacuum): from 4 s (32 atoms, 25 k-points, 5 steps) to 5 s (48 atoms, 20 k-points, 9 steps) on one H100 GPU, summing to 14 s.", "r²SCAN relaxation in a fixed cell, 2 runs (cell with vacuum, 6 steps): 35 s (32 atoms, 35 k-points) and 2.0 min (48 atoms, 20 k-points) on 16 vCPUs (AMD EPYC).", "r²SCAN single point, 3 runs: from 26 s (16 atoms, 832 k-points) to 3.2 min (16 atoms, 768 k-points) on 4 vCPUs (Intel Xeon), summing to 4.7 min.", "r²SCAN single point, 5 runs: from 30 s (32 atoms, 88 k-points, cell with vacuum) to 1.9 min (48 atoms, 48 k-points, cell with vacuum) on 16 vCPUs, summing to 6.1 min.", "r²SCAN single point (32 atoms, 520 k-points): 4 s on one H100 GPU.", "Together these used 4.2 vCPU-hours and 18 s of an H100.", "These runs were for 5 cuts of its faces together."]}}